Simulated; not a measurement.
{"formula": "ScTi2S4", "space_group": "C2/m", "property": "relaxed structure and formation energy", "method": {"name": "r²SCAN", "program": "dft", "known_error": "On compounds other than oxides and halides in our tests, it missed measured formation enthalpies by 0.06 eV per atom and volumes by 1.6% on average. Its competing phases and elements may have used any of our builds. Put on one zero, their energies agreed within 0.13 meV per atom in nine of ten, but about one magnetic run in fifty ended in another state."}, "notes": ["A learned potential took the relaxation's first steps, and DFT finished it. No distortion of lower symmetry was looked for, except any that an order of spins or orbitals brings, so the crystal may be unstable against one.", "The hull is built from a list of measured and predicted phases of these elements, in the same method. Most of those were relaxed by a learned potential and then loosely by DFT, which in a few left the potential's cell as it was.", "In our tests the cohesive energies of 22 transition metals missed by 0.4 eV per atom on average, and a compound carries its elements' errors in proportion.", "The states at the Fermi level are averaged over about 0.1 eV.", "A label such as S1 counts that element's sites, in the structure's order.", "The formation energy is relative to hcp Sc (ferromagnetic in r²SCAN, unlike the real metal; the moments lower that metal by about 40 meV per Sc atom), ω-Ti (lower in r²SCAN than its usual form) and orthorhombic S₈.", "Our list of phases has no other structure of this formula, so none was compared.", "Without a U, r²SCAN can turn an insulating sulfide or selenide with moments into a metal, as r²SCAN did GaV₄S₈ in our tests, though most such metals had no gap in HSE06 either.", "r²SCAN can give a metal moments that are too large, or that the real one lacks, and can choose the wrong order."], "caution": "Some of these results are doubtful; see the notes after them.", "structure": {"cell": {"a": 13.409, "b": 3.496, "c": 6.08, "beta": 115.44}, "sites": [["Sc", "2a", 0, 0, 0], ["Ti", "4i", 0.2561, 0, 0.2884], ["S", "4i", 0.1227, 0, 0.4594], ["S", "4i", 0.3617, 0, 0.0185]], "relaxed_in": "r²SCAN", "before_relaxation": {"source": "a calculated one from the Alexandria database", "space_group": "C2/m", "cell": {"a": 13.55, "b": 3.469, "c": 6.04, "beta": 115.4}, "sites": [["Sc", "2a", 0, 0, 0], ["Ti", "4i", 0.2538, 0, 0.2831], ["S", "4i", 0.124, 0, 0.4618], ["S", "4i", 0.3632, 0, 0.0238]]}}, "values": {"formation_energy_eV_per_atom": -1.803, "energy_above_hull_meV_per_atom": 49, "cohesive_energy_eV_per_atom": 5.41, "band_gap_eV": 0.0, "states_at_fermi_level_per_eV_per_atom": 0.42, "unenhanced_sommerfeld_coefficient_mJ_per_K2_per_mol_of_atoms": 1.0, "density_g_per_cm3": 3.47, "volume_Å3_per_atom": 18.38, "magnetic_order": "antiferromagnetic", "kind_of_order_is_decided_in_this_method": true, "net_moment_μB_per_formula_unit": 0.0, "dimensions_of_bonding": 3, "is_polar": false, "nearest_neighbours_Å": {"Ti–S": 2.42, "Sc–S": 2.56}, "neighbours": {"Sc": "6 S (2 at 2.56 and 4 at 2.59 Å), 2 Ti at 3.11 Å and 2 Sc at 3.50 Å [ScS₆ octahedron, angles 85 to 95°]", "Ti": "6 S at 2.42 to 2.59 Å, 1 Sc at 3.11 Å and 2 Ti at 3.17 Å [TiS₆ octahedron, angles 83 to 98°]", "S1": "3 Ti (1 at 2.42 and 2 at 2.43 Å) and 1 Sc at 2.56 Å", "S2": "3 Ti (2 at 2.55 and 1 at 2.59 Å) and 2 Sc at 2.59 Å"}, "lowest_mixture_of_other_formulas": [{"formula": "Ti3S4", "space_group": "P6_3/m", "share_of_atoms": 0.5, "formation_energy_eV_per_atom": -1.663, "structure_is_by_analogy": true}, {"formula": "Sc2S3", "space_group": "Fddd", "share_of_atoms": 0.357, "formation_energy_eV_per_atom": -2.197, "structure_is_from": "the Materials Project"}, {"formula": "TiS", "space_group": "P-6m2", "share_of_atoms": 0.143, "formation_energy_eV_per_atom": -1.651, "structure_is_from": "the Materials Project"}], "energy_above_that_mixture_meV_per_atom": 49}, "notes_on_the_results": {"notes": ["Through its 6 S, Sc shares faces with 2 Ti, edges with 2 Sc, and corners with 12 Ti. Through its 6 S, Ti shares a face with 1 Sc, edges with 6 Ti, and corners with 6 Sc.", "In its magnetic order, a distortion strains the crystal by up to 0.3% and shifts atoms by up to 0.03 Å, which is averaged out in the structure that is given."]}, "run_times": {"relaxation_and_ground_state": ["The learned potential PET-MAD, first guess at the structure, which DFT may not use (7 atoms): 9 s on 4 vCPUs (Intel Xeon).", "r²SCAN single point, 2 runs (7 atoms): 11 s (384 k-points, light settings) and 15 s (80 k-points, spin-polarised) on 4 vCPUs (AMD EPYC).", "r²SCAN single point, 19 runs (spin-polarised): from 8 s (7 atoms, 400 k-points, light settings) to 55 s (28 atoms, 128 k-points, light settings) on 16 vCPUs (AMD EPYC), summing to 5.6 min.", "r²SCAN relaxation, 3 runs (spin-polarised): from 14 s (7 atoms, 288 k-points, 6 steps) to 36 s (14 atoms, 180 k-points, 5 steps) on 16 vCPUs (AMD EPYC), summing to 74 s.", "r²SCAN single point, 4 runs (spin-polarised, light settings): from 27 s to 67 s (both of those: 14 atoms, 216 k-points) on 16 vCPUs (AMD EPYC), summing to 3.5 min.", "r²SCAN single point with band energies (14 atoms, 384 k-points, bands at 484 k-points, spin-polarised): 70 s on 16 vCPUs (AMD EPYC).", "Together these used 3.1 vCPU-hours."]}}